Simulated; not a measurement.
{"formula": "Ca3Ir4Si4", "space_group": "I-43m", "property": "electron–phonon coupling and superconductivity", "method": {"name": "An attempt at harmonic phonons and their coupling to the electrons by linear response in r²SCAN, without spin–orbit coupling, and then at the isotropic Eliashberg equations, with an assumed μ* of 0.13, the conventional value (arXiv:cond-mat/9604124), which we take at the phonons' root mean square energy", "program": "dft"}, "notes": ["The DFT code relaxed the crystal again in r²SCAN, where its volume is the same. Linear response gave its harmonic phonons and their coupling to the electrons, on a mesh that stands for a supercell 13 Å wide. The electrons' smearing of 0.4 eV, with which the phonons were calculated, can hide a weak charge-density wave. For the sums over the Fermi surface, the phonons and their coupling were interpolated onto a much denser mesh."], "caution": "Some of these results are doubtful; see the notes after them.", "values": {"electron_phonon_coupling_lambda": null, "superconducting_temperature_K": null}, "structure": {"cell": {"a": 7.421}, "sites": [["Ca", "6b", 0, 0.5, 0.5], ["Ir", "8c", 0.139, 0.139, 0.139], ["Si", "8c", 0.3167, 0.3167, 0.3167]], "relaxed_in": "r²SCAN", "starting_structure": "a measured one from the Crystallography Open Database"}, "ground_state": {"method": "r²SCAN", "program": "dft", "energy_above_hull_meV_per_atom": 0, "magnetic_order": "none"}, "notes_on_the_results": {"notes": ["No value is given. Its Fermi surface has features that are too fine for the mesh. There were 3 runs, in which the phonons' mesh, the k-points and the Fermi surface's mesh stood for supercells of the following widths. At 13, 39 and 90 Å, the Fermi surface wasn't well resolved, and λ was 0.68. At 13, 39 and 129 Å, the Fermi surface wasn't well resolved, and λ was 0.70. At 13, 39 and 167 Å, the Fermi surface wasn't well resolved, and λ was 0.71. No larger mesh was tried, by our limits on a calculation's memory and time.", "The run's numbers follow all the same. They may be far off.", "Coupling: λ = 0.71, with 0.69 states per eV per atom at r²SCAN's Fermi level. The density of states is averaged over much less than 0.1 eV, and a mean over that range differs from it. The phonons that couple have a logarithmic mean of 18.6 meV and a root mean square of 26.2 meV, so λ⟨ω²⟩ = 483 meV². That product goes inversely as the mass of the atoms that move, so it weighs light atoms most, and compares the strength of scattering only between crystals of like masses. The highest phonon is 62.7 meV.", "Phonons under 18.3 meV give half of λ. By wavevector, the 37% of the zone that couples most strongly gives half. The three lowest of the 33 branches give 17%. By the atoms that move, Ca gives 0.24, Ir gives 0.24 and Si gives 0.22.", "Transition: the isotropic Eliashberg equations give 5.1 K with an assumed repulsion of μ* = 0.13 at the phonons' root mean square energy, 7.0 K with 0.10 and 3.6 K with 0.16. McMillan's formula gives 5.9 K, and Allen and Dynes's 6.1 K.", "The anisotropic equations, which let the gap vary over the Fermi surface as it can in a clean crystal, and follow the density of states away from the Fermi level, give 5.3 K. At a quarter of that temperature, the middle 90% of the states at the Fermi level have gaps of 0.75 to 0.96 meV, a spread of 25% of their mean.", "The coupling makes the electrons 1 + λ = 1.71 times as heavy, and with that their heat capacity over the temperature is γ = 30.53 mJ/(mol K²) per formula unit. The bands alone give a plasma energy of E = 2.1 eV and a Fermi speed of v = 0.22 × 10⁶ m/s, in the mean over directions. Without defects, the London penetration depth is then ħc√(1 + λ)/E = 120 nm. Mitrović's fit gives a superconducting gap of Δ = 0.8 meV for the isotropic transition, and so a coherence length of ħv/(πΔ(1 + λ)) = 33.4 nm.", "With an eighth of the points on the mesh for the Fermi surface, λ comes out 2% lower, and the transition 0.3 K lower. The density of states on the mesh for the Fermi surface is 15% above the converged one, so λ is probably about as much too high. The figure that is given for the states at the Fermi level is the converged one, and not the mesh's. These numbers are from the run at 13, 39 and 167 Å.", "The Fermi level lies on a narrow peak, where the density of states is 69% above its mean over about 0.2 eV either way. The smeared phonons don't feel that peak, and scattering would wash it out, so λ may be too high. Spin–orbit coupling is left out, which may matter with Ir."], "on_the_method": {"known_error": "In our tests on 39 superconductors it gave 0.3 to 5.5 times the measured transition temperature, and typically 1.3 times, on 20 its λ was typically 1.5 times the value inferred from experiment, and a few metals that hardly superconduct, or don't, got transitions of up to 12 K. Those runs had passed the checks that this one failed."}}, "run_times": {"this_property": ["r²SCAN single point, 2 runs (11 atoms): 10 s (4×4×4 k-mesh) and 15 s (8×8×8 k-mesh) on 4 vCPUs (AMD EPYC).", "r²SCAN relaxation (11 atoms, 6×6×6 k-mesh, 3 steps): 16 s on 4 vCPUs (AMD EPYC).", "r²SCAN DFPT electron–phonon coupling with its ground state, Boltzmann resistivity and Eliashberg equations (11 atoms, 6×6×6 k-mesh, 2×2×2 q-mesh, 14×14×14 fine k- and q-mesh): 40 min on 16 vCPUs (AMD EPYC).", "r²SCAN DFPT electron–phonon coupling with its ground state, Boltzmann resistivity and Eliashberg equations, 2 runs (11 atoms, 6×6×6 k-mesh, 2×2×2 q-mesh): 11 min (26×26×26 fine k- and q-mesh) and 12 min (20×20×20 fine k- and q-mesh) on 60 vCPUs (AMD EPYC).", "Together these used 34 vCPU-hours."]}}